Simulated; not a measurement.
{"formula": "Ca3Pd2Sb4", "space_group": "C2/m", "property": "electric field gradients and quadrupole couplings", "method": {"name": "r²SCAN+rVV10", "program": "our DFT code", "known_error": "In our tests on 74 crystals, 83 quadrupole couplings of various elements lay typically 10% from the measured ones, and within 25% four times in five, though small ones can be far off."}, "notes": ["The gradients are for atoms at rest. Vzz is the tensor's principal value of largest size. A coupling is the size of eQVzz/h, for the isotope's tabulated quadrupole moment Q (Stone, IAEA, INDC(NDS)-0833, 2021). A site's number counts its element's sites in the structure's order.", "Spin–orbit coupling is left out, which can move the gradients at and beside Sb. In our tests it moved some heavy elements' by next to nothing, and Bi's in Bi₂Se₃ by over half.", "The gradient at Pd is what is left of large parts that cancel. In our repeats of gradients over 0.3 × 10²¹ V/m² that passed our other checks, our DFT code's and VASP's sizes differed by over a quarter at 3 of 36 sites of Pd and 12 of 55 of Pt."], "caution": "Some of these results are doubtful; see the notes after them.", "values": {"sites": {"Ca1": {"Vzz_1e21_V_per_m2": 0.28, "asymmetry": 0.54, "isotope": "43Ca", "quadrupole_coupling_size_MHz": 0.278, "highest_NQR_line_MHz": 0.058}, "Ca2": {"Vzz_1e21_V_per_m2": 0.73, "asymmetry": 0.77, "isotope": "43Ca", "quadrupole_coupling_size_MHz": 0.724, "highest_NQR_line_MHz": 0.145}, "Pd": {"Vzz_1e21_V_per_m2": 3.5, "asymmetry": 0.05, "isotope": "105Pd", "quadrupole_coupling_size_MHz": 55.8, "highest_NQR_line_MHz": 16.7}, "Sb1": {"Vzz_1e21_V_per_m2": 25.8, "asymmetry": 0.42, "Vzz_axis": "at 66° to its shortest bond (to Pd)", "isotope": "121Sb", "quadrupole_coupling_size_MHz": 339, "highest_NQR_line_MHz": 98.4}, "Sb2": {"Vzz_1e21_V_per_m2": -36.7, "asymmetry": 0.09, "Vzz_axis": "at 56° to its shortest bond (to Pd)", "isotope": "121Sb", "quadrupole_coupling_size_MHz": 482, "highest_NQR_line_MHz": 144}}}, "structure": {"cell": {"a": 11.668, "b": 4.561, "c": 8.69, "beta": 104.56}, "sites": [["Ca", "2a", 0, 0, 0], ["Ca", "4i", 0.376, 0, 0.3055], ["Pd", "4i", 0.2952, 0, 0.6063], ["Sb", "4i", 0.0807, 0, 0.3868], ["Sb", "4i", 0.297, 0, 0.9164]], "relaxed_in": "r²SCAN+rVV10", "starting_structure": "a calculated one from the Alexandria database"}, "ground_state": {"method": "r²SCAN+rVV10", "program": "our DFT code", "energy_above_hull_meV_per_atom": 55, "magnetic_order": "none"}, "notes_on_the_results": {"notes": ["By Löwdin's projections, Sb1's p orbital along the axis of Vzz holds 1.04 electrons, and the two across it 1.34 each on average; Sb2's p orbital along the axis of Vzz holds 1.49 electrons, and the two across it 1.08 each on average. These counts move charge from anions to cations, so they compare only between sites with like neighbours, and to about 0.03 electron. In our tests such counts followed large changes of a gradient, but not always those of about 10%.", "At Ca1, Ca2 and Pd, a coarser mesh of k-points may change the gradient by up to a quarter, or by 0.04 × 10²¹ V/m² where it is small."]}, "run_times": {"this_property": ["Our DFT code, r²SCAN+rVV10 single point with electric field gradients, 2 runs (9 atoms): 19 s (800 k-points) and 26 s (1,728 k-points) on 16 vCPUs (AMD EPYC).", "Our DFT code, r²SCAN+rVV10 single point (9 atoms, 450 k-points): 19 s on 16 vCPUs (AMD EPYC).", "Together these used 17 vCPU-minutes."]}}